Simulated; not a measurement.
{"material": "amorphous Zn₆₅Al₁₄Si₁₃Sn₈ oxide", "nominal_atomic_percent": {"Al": 6.14, "O": 56.14, "Si": 5.7, "Sn": 3.51, "Zn": 28.51}, "how_its_cells_were_made": "The learned potential PET-MAD-S 1.6 cooled 6 melts of about 99 atoms (starting temperature 2400 to 2800 K) at 52 to 62 K/ps, with its pressure corrected to DFT's, to 45% of their starting temperature, and then to 300 K in a few ps. VASP, in r²SCAN+rVV10 without spin, then relaxed each glass's atoms and volume at 0 K. Springs kept the hot anions from pairing. So fast a quench leaves more disorder than a real glass has, and the composition may really crystallise or unmix.", "cell": "Number 4 of 6. One cell's values scatter about the glass's.", "atoms_in_the_cell": {"Al": 6, "O": 55, "Si": 5, "Sn": 4, "Zn": 28}, "structure": {"method": "A learned potential's quench, last relaxed in r²SCAN+rVV10 by our DFT code.", "cubic_cell_side_angstrom": 10.518, "positions_angstrom": {"Al": [[6.83, 0.15, 8.18], [2.08, 2.57, 8.45], [7.19, 3.75, 1.53], [7.18, 1.28, 0.47], [6.09, 8.35, 3.02], [8.92, 5.38, 0.26]], "O": [[10.33, 10.31, 7.74], [2.39, 5.82, 9.45], [3.49, 2.36, 2.56], [1.86, 0.46, 2.97], [10.14, 8.9, 2.98], [2.01, 2.25, 4.88], [5.98, 6.73, 3.8], [5.98, 1.24, 7.08], [10.27, 5.11, 6.94], [7.13, 9.41, 3.97], [0.47, 2.6, 7.71], [4.83, 3.82, 8.6], [4.52, 9.07, 2.92], [5.44, 6.58, 8.8], [5.46, 3.8, 5.73], [7.76, 1.04, 9.33], [3.58, 0.38, 0.56], [4.04, 6.55, 6.5], [8.26, 2.49, 1.02], [2.04, 9.52, 5.67], [4.98, 9.15, 6.06], [7.15, 10.35, 1.37], [9.78, 0.3, 5.3], [8.61, 8.91, 9.6], [7.55, 1.65, 4.97], [2.52, 7.27, 3.82], [7.78, 3.8, 7.95], [3.54, 4.8, 3.77], [7.78, 9.94, 6.85], [9.32, 6.2, 4.02], [4.15, 6.33, 1.16], [1.84, 8.46, 1.01], [3.06, 8.79, 8.49], [9.75, 3.05, 4.93], [9.35, 1.22, 2.99], [0.29, 0.83, 0.16], [0.43, 7.87, 8.84], [6.13, 3.95, 2.87], [4.62, 1.04, 4.57], [5.76, 9.6, 9.07], [1.12, 5.09, 4.66], [1.36, 5.67, 2.15], [2.62, 3.88, 7.2], [7.1, 4.91, 0.11], [8.72, 6.29, 9.06], [5.84, 2.44, 0.44], [8.63, 4.84, 2.0], [3.14, 1.26, 7.81], [7.33, 6.31, 6.32], [6.81, 7.62, 1.52], [9.73, 6.97, 0.58], [0.89, 3.03, 2.52], [2.39, 3.05, 10.09], [9.83, 8.32, 6.14], [10.17, 4.22, 10.31]], "Si": [[9.13, 1.6, 4.5], [9.38, 9.82, 6.54], [2.0, 2.09, 3.23], [2.21, 5.68, 3.59], [9.56, 7.6, 9.58]], "Sn": [[3.75, 5.4, 8.12], [6.21, 0.04, 5.33], [9.24, 6.44, 5.93], [0.91, 3.65, 6.02]], "Zn": [[4.88, 8.21, 7.77], [10.13, 2.23, 1.26], [3.49, 8.16, 5.25], [4.8, 3.04, 4.01], [1.54, 4.67, 0.31], [4.93, 5.42, 2.6], [4.52, 2.64, 7.07], [3.88, 2.36, 0.53], [2.15, 7.66, 9.83], [1.67, 10.39, 0.97], [3.83, 10.41, 9.25], [8.61, 9.95, 2.62], [9.68, 3.9, 8.47], [3.35, 7.85, 2.0], [3.04, 0.65, 5.83], [9.59, 0.16, 9.47], [10.17, 4.52, 3.23], [7.1, 5.74, 8.13], [4.03, 0.34, 2.58], [0.4, 7.49, 2.03], [5.58, 5.77, 5.47], [6.52, 3.39, 9.35], [0.82, 9.67, 4.17], [6.93, 8.94, 0.07], [5.76, 6.42, 0.2], [7.13, 3.0, 6.34], [1.38, 9.1, 7.52], [7.72, 6.25, 3.01]]}}, "density": {"method": "The volume that VASP's r²SCAN+rVV10 gave after the learned potential's quench.", "known_error": "It was 4% from the measured density (root mean square) in 45 oxide glasses and dense films.", "g_per_cm3": 4.98}, "thermal_conductivity": {"method": "Calculated by the harmonic theory of Allen and Feldman, in r²SCAN+rVV10 without spin, by our plane-wave PAW DFT code. That relaxed the cell's atoms again at its volume, to 0.003 eV/Å, and found its force constants by perturbation theory, at 500 eV and Γ. They were interpolated to 4×4×4 wavevectors, with the long-ranged forces of the Born charges. A mode's diffusivity sums its couplings to the others by the heat flux, and we gave that sum's delta function a Gaussian's standard deviation of 1.1 meV, which is four spacings of the lower half of the modes. The modes have Bose–Einstein statistics, and the structure is frozen at every temperature. Anharmonicity, the long free paths of sound waves, any electrons' heat and a film's interfaces are left out.", "known_error": "It usually reads low, and it failed its check on films. For about 55 bulk oxide glasses at room temperature, it gave a median 0.8 of the measured value, and 0.65 to 1.1 for eight in ten. About a quarter of those were measured as diffusivities, which we multiplied by our own heat capacities. For 19 oxide and nitride films the median was 0.8 too, but that range was 0.5 to 1.6, and it predicted the changes between one laboratory's films no better than assuming none. In–Zn and In–Ga–Zn oxides read 0.45 to 0.75, and no oxide of Hf or Zr could be checked. Other temperatures are nearly unchecked, and the cold values can be much lower still, as Si₃N₄'s was at 100 K.", "at_300_k_w_per_m_k": 0.723, "along_x_y_and_z_at_300_k_w_per_m_k": [0.69, 0.738, 0.742], "by_temperature_w_per_m_k": {"100 K": 0.425, "150 K": 0.549, "200 K": 0.631, "250 K": 0.685, "300 K": 0.723, "400 K": 0.77, "500 K": 0.796, "600 K": 0.812}}, "dielectric_response": {"method": "Perturbation theory in r²SCAN+rVV10 by our DFT code, on a shifted 2×2×2 mesh, with the ions' part from the harmonic modes at Γ. One soft mode can dominate that part in a cell.", "known_error": "These weren't themselves checked against measurements. In 356 oxide cells both constants were a median 2% above those of a method in VASP, whose static constant erred by about 25% against measured oxides. That one was 1.6 to 1.8 times too high for five of nine films with much La or Zr, and only 0.4 to 0.6 of the four highest measured constants, those of Nb₂O₅, SrTa₂O₆, LaLuO₃ and a bismuth borate.", "electronic_dielectric_constant": 3.6, "static_dielectric_constant": 11.9, "mean_born_charges_e": {"Al": 2.66, "O": -1.94, "Si": 3.24, "Sn": 3.84, "Zn": 2.11}}, "run_times": ["r²SCAN+rVV10 relaxation, perturbation theory with a field and Allen–Feldman sums in our DFT code (98 atoms): 316 s on 16 vCPUs (AMD EPYC)."]}